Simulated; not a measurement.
{"formula": "CeCrSbO6", "space_group": "P-31c", "property": "magnetic ordering temperature, exchange couplings and magnons", "method": {"name": "r²SCAN+U (U = 1 eV on Ce and 1 eV on Cr) fit to collinear orders' energies, with a classical Monte Carlo", "program": "The DFT code and UppASD 6.0.2", "known_error": "On oxides and fluorides with a U it was mostly too low, and came within a quarter of the measured ordering temperature for 7 of 9 in our first test but only 1 of 11 in a second, where it gave 0.1 to 2 times the measured one, and it was far too high for a ferromagnetic iodide."}, "notes": ["The couplings are from the energies of collinear orders, with the relaxed crystal held. 10 runs were made, in cells of up to 36 atoms. The k-meshes have 24 to 48 points.", "The magnons are from linear spin-wave theory without anisotropy.", "The Curie–Weiss temperature is much rougher than an ordering temperature, and can have the wrong sign where couplings compete.", "A coupling's neighbours are the number of such pairs that an atom of its first site has, on average.", "With the same couplings, quantum spins S would have mean-field and Curie–Weiss temperatures (S + 1)/S times as large as these classical ones.", "With a U the couplings and magnons may still be too strong. Classical spins order too low, which can hide that in the temperature.", "The values leave out spin–orbit coupling.", "The remaining notes are on the crystal's structure and ground state.", "In our tests on oxides, the gap in r²SCAN with a U missed measured ones by 0.5 eV on average, and was about as often too wide as too narrow.", "r²SCAN+U can choose the wrong magnetic order, or give one to a crystal that really has none."], "caution": "Some of these results are doubtful; see the notes after them.", "values": {"neel_temperature_K": 6.5, "mean_field_temperature_K": 9.4, "curie_weiss_temperature_K": 5.4, "model_keeps_the_order": true, "magnon_bandwidth_meV": 3.5, "fastest_magnon_speed_km_per_s": 0.58, "slowest_magnon_speed_km_per_s": 0.36, "mean_spins_with_what_they_induce_μB": {"Cr": 3.0}, "chief_couplings": [{"pair": "Cr–Cr", "distance_Å": 5.16, "neighbours": 6, "spins": "67% opposed", "J_meV": -0.33}, {"pair": "Cr–Cr", "distance_Å": 5.72, "neighbours": 6, "spins": "67% opposed", "J_meV": 0.21}, {"pair": "Cr–Cr", "distance_Å": 7.71, "neighbours": 6, "spins": "parallel", "J_meV": 0.36}]}, "structure": {"cell": {"a": 5.162, "c": 9.775}, "sites": [["Ce", "2b", 0, 0, 0], ["Cr", "2c", "1/3", "2/3", 0.25], ["Sb", "2d", "2/3", "1/3", 0.25], ["O", "12i", 0, 0.3572, 0.639]], "relaxed_in": "r²SCAN+U (U = 1 eV on Ce and 1 eV on Cr)", "starting_structure": "a calculated one from the Alexandria database"}, "ground_state": {"method": "r²SCAN+U", "program": "dft", "energy_above_hull_meV_per_atom": 40, "magnetic_order": "antiferromagnetic"}, "notes_on_the_results": {"notes": ["They are fitted to E = −Σ J e·e over pairs of unit vectors, so a positive J favours parallel spins. There are 3 couplings, out to 7.7 Å, which take in those of longer bonds. The fit misses the energies by 0.00 meV per spin, where those energies span 3.9 meV per spin.", "All of one atom's couplings add up to: Cr +2.42 meV. In such a sum each counts as positive where it favours this order. In the model, parallel spins lie 0.51 meV per spin above this order, with the structure held.", "In the model this order is stable against every small turn, so no spiral, canting or other order lies lower.", "Couplings that oppose this order cancel 38% of those that favour it. The Monte Carlo's figure is sensitive to errors in that share."]}, "run_times": {"this_property": ["r²SCAN+U single point, 8 runs (36 atoms, spin-polarised): from 29 s to 45 s (both of those: 24 k-points) on 16 vCPUs, summing to 5.0 min.", "r²SCAN+U single point, 2 runs (18 atoms, 48 k-points, spin-polarised): 71 to 83 s each on 4 vCPUs (Intel Xeon).", "UppASD, classical Heisenberg Monte Carlo temperature scan with the model's ground state and spin waves (4 spins and 36 couplings per cell, supercells of some thousands of spins): 20 s on 16 vCPUs (Intel Xeon).", "Together these used 95 vCPU-minutes."]}}